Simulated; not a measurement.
{"formula": "Ta3MnGa2C2", "space_group": "P3m1", "property": "magnetic ground state among collinear orders", "method": {"name": "r²SCAN", "program": "dft", "known_error": "On metals of V to Ni other than oxides and halides in our tests, it told rightly whether a magnet has a net moment or is an antiferromagnet in 82 of 96, made strong magnets' net moments 14% too large on average, and gave moments to 13 of 22 that have no magnetic order. Its competing phases and elements may have used any of our builds. Put on one zero, their energies agreed within 0.13 meV per atom in nine of ten, but about one magnetic run in fifty ended in another state."}, "notes": ["The moments are spins alone, and a site's is that within a sphere whose radius is about 0.4 of its atom's shortest bond.", "A label such as Ga1 counts that element's sites, in the structure's order.", "The values with spin–orbit coupling rest on a further run, with no atom moved and the spins started along c. All the others leave it out.", "Moments that are too large can reverse the polarisation's sign, as they do in iron.", "In our tests r²SCAN made most magnetic metals' net moments too large, a few by over half. A weak moment can be several times too large, and even a large one may not be real."], "caution": "Some of these results are doubtful; see the notes after them.", "values": {"magnetic_order": "ferromagnetic", "kind_of_order_is_decided_in_this_method": false, "net_moment_μB_per_formula_unit": 2.96, "magnetisation_T": 0.31, "site_moments_μB": {"Mn": 2.91, "Ga1": -0.07, "C2": -0.1}, "spin_polarisation_at_fermi_level_percent": -25, "with_spin_orbit": {"sizes_of_spin_moments_μB": {"Mn": 2.88}, "net_spin_moment_μB_per_formula_unit": 2.87}, "without_it_on_the_same_k_points": {"sizes_of_spin_moments_μB": {"Mn": 2.89}, "net_spin_moment_μB_per_formula_unit": 2.87}, "list_of_orders": [{"order": "parallel spins", "energy_meV_per_magnetic_atom": 0}, {"order": "spins opposed in none of the Mn–Mn pairs at 3.09 Å, none at 5.36 Å and all at 13.20 Å", "energy_meV_per_magnetic_atom": 3.0}, {"order": "spins opposed in 1/3 of the Mn–Mn pairs at 3.09 Å, 2/3 at 5.36 Å and none at 13.20 Å", "energy_meV_per_magnetic_atom": 108}, {"order": "spins opposed in 2/3 of the Mn–Mn pairs at 3.09 Å, 2/3 at 5.36 Å and all at 13.20 Å", "energy_meV_per_magnetic_atom": 203}]}, "structure": {"cell": {"a": 3.097, "c": 13.183}, "sites": [["Ta", "1a", 0, 0, 0], ["Ta", "1a", 0, 0, 0.3293], ["Ta", "1b", "1/3", "2/3", 0.5167], ["Mn", "1b", "1/3", "2/3", 0.8294], ["Ga", "1a", 0, 0, 0.6805], ["Ga", "1b", "1/3", "2/3", 0.1651], ["C", "1c", "2/3", "1/3", 0.423], ["C", "1c", "2/3", "1/3", 0.9107]], "relaxed_in": "r²SCAN", "starting_structure": "a calculated one from the Open Quantum Materials Database"}, "ground_state": {"method": "r²SCAN", "program": "dft", "energy_above_hull_meV_per_atom": 90}, "notes_on_the_results": {"notes": ["By their coarse meshes of k-points, the list's energies can be several meV off.", "The polarisation is averaged over about 0.1 eV, and is negative since it favours the minority spin.", "The magnetic order is undecided, since the lowest states are too close to rank with confidence. One of them has opposed spins and no net moment, and the values are for another.", "This is the lowest state found from seven collinear starts. The list's distances and energies, per Mn, are from rougher runs with fewer k-points, on the structure relaxed from parallel spins. With the two compared states relaxed and with the full k-points, the best other state lies 1.0 meV per Mn higher. The list leaves out further states, from +203 up."]}}